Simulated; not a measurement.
{"formula": "RhIrIn2", "space_group": "Pmmm", "property": "optical response and colour of a metal", "method": {"name": "r²SCAN", "program": "dft", "known_error": "In our tests on 21 metals, its reflectance near 633 nm missed the measured one by 4 percentage points in the median, but by 19 to 28 in copper, TiN and AuAl₂, and in an earlier test by 38 in VN."}, "notes": ["The spectrum is that of independent particles, without local fields or spin–orbit coupling. The free electrons' damping isn't calculated, but taken as 0.1 eV. The transitions between bands are smeared by 0.1 eV, and their lifetimes, which would smooth peaks and dips, are left out.", "A reflectance is a flat surface's at normal incidence, and the colour is that of its mirror reflection in daylight. They and ε are means over polarisations. The film is free-standing and has that mean ε, and the sunlight is AM1.5G. The sphere is far smaller than the wavelength, and a value for a range is a mean over photon energy.", "The lowest plasmon is taken as the first energy at which ε₁ rises through zero with an ε₂ under 2, or under 5 if that zero is sharp. The strongest peak of energy loss can lie far higher. Over 8 eV ε₁ often grazes zero, so the plasmon can be many eV wide, and another zero could have counted. Its energy hasn't been tested against measurement."], "values": {"unscreened_plasma_energy_of_free_electrons_eV": 5.37, "least_unscreened_plasma_energy_over_polarisations_eV": 4.29, "polarisation_of_plasmon_and_onset": "along b", "lowest_plasmon_eV": 14.78, "interband_onset_eV": null, "reflectance_percent": {"450 nm": 44, "550 nm": 47, "633 nm": 50, "650 nm": 51}, "permittivity_at_633_nm": {"ε1": 0.93, "ε2": 14}, "interband_ε2": {"0.5 eV": 29, "0.75 eV": 18, "1 eV": 17, "1.25 eV": 16, "1.5 eV": 16, "2 eV": 14, "3 eV": 11, "5 eV": 6.7}, "colour_CIELAB": {"L*": 74, "a*": 1, "b*": 3, "C*": 3}, "sunlight_absorbed_by_an_opaque_piece_percent": 44, "daylight_through_a_10_nm_film_percent": 31, "width_of_hyperbolic_range_eV": 0.0, "absorption_of_a_small_sphere_in_water_um2_per_um3": {"400 to 700 nm": 19, "700 to 1350 nm": 6.5}, "mean_interband_ε2_from_800_to_2500_nm": 18}, "structure": {"cell": {"a": 3.105, "b": 3.441, "c": 6.216}, "sites": [["Rh", "1a", 0, 0, 0], ["Ir", "1c", 0, 0, 0.5], ["In", "2t", 0.5, 0.5, 0.2484]], "relaxed_in": "r²SCAN", "starting_structure": "a calculated one from the Alexandria database"}, "ground_state": {"method": "r²SCAN", "program": "dft", "energy_above_hull_meV_per_atom": 47, "magnetic_order": "none"}, "notes_on_the_results": {"notes": ["The free electrons' plasma energy is 5.37 eV (4.9 along a, 6.7 along b and 4.3 along c). The plasmon is given for light polarised along b, where the crystal conducts best. That polarisation's ε₁ first rises through zero at 2.74 eV, but with an ε₂ of 9.9 that is too damped to count as a plasmon. The lowest zero that is sharp, or has little loss, is the plasmon at 14.78 eV.", "Up to 8 eV, the mean ε₂ of the transitions between bands has a local peak of 12 at 6.8 eV. For light polarised along b, the ε₂ of the transitions between bands is already over 1 at 0.3 eV, the lowest energy that is looked at, so no onset is given. A clear window, in which it stays under 1 just above the plasmon, is looked for only where the plasmon lies under 5 eV.", "At 633 nm, by axis, ε is 4.4 + 17i along a, −5.4 + 9.6i along b and 3.8 + 16i along c. Depending on the polarisation, it reflects 47% along a, 56% along b and 47% along c, a contrast of 10 points by the unrounded values.", "Between 0.5 and 5 eV, a small sphere of it in water absorbs with its most prominent peak at 4.20 eV, where its cross-section for each volume is 40 μm² per μm³ and ε is 1.6 + 7.5i for the polarisation that absorbs most. The sphere's plasmon needs ε₁ near −3.5 and a small ε₂.", "From 1.08 eV to 2.73 eV, ε₁ is negative for one polarisation and positive for another, and that is the widest of several such stretches. But to count as hyperbolic it has to be larger in size than ε₂ in both, and no such range is 0.05 eV wide. Within that stretch it comes nearest at 1.96 eV, where ε is 4.4 + 17i along a, −5.3 + 9.5i along b and 3.8 + 16i along c."]}, "run_times": {"this_property": ["r²SCAN single point with independent-particle optics (4 atoms, 900 k-points, 450-point k-mesh for the optics, 63 bands, k·p interpolation between the k-points): 71 s on 4 vCPUs (Intel Xeon)."]}}